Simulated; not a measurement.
{"property": "capture of carriers at a defect's level", "host": "SiGe, ordered as zinc blende (the real alloy is random)", "formula": "SiGe", "space_group": "F-43m", "defect": "Ga on a site of Si next to an interstitial F", "symbol": "Ga_Si–F_i", "level": "(-1/-2)", "series": ["Capture at the levels of Ga_Si–F_i in SiGe, ordered as zinc blende (the real alloy is random)", "Capture at the (-1/-2) level of Ga_Si in SiGe, ordered as zinc blende (the real alloy is random), alone and with a neighbouring defect", "Capture at the (-1/-2) level of F_i in SiGe, ordered as zinc blende (the real alloy is random), alone and with a neighbouring defect"], "method": "Every value is calculated by DFT, and not measured, in our plane-wave PAW DFT code. Each is under its method's name: the screened hybrid HSE06; DD-r²SCAN, which is r²SCAN with a share of 1/ε∞ = 0.081 of unscreened exact exchange; the middle-range hybrid HISS; or plain r²SCAN, whose gap is too narrow. The cell has 216 sites, on r²SCAN's lattice, with a shifted 2×2×2 k-mesh and smooth cutoffs centred on 510 eV (HSE06 and HISS) and 570 eV (DD-r²SCAN and r²SCAN). The defect's runs and the band edges take large frozen cores for Ge. Each charge's start came from a search of many sites, shapes and spins in r²SCAN and HSE06, on an earlier build. HSE06 relaxed those starts. To find two states that a downhill path joins, one charge's structure is then given the other charge and relaxed. Each method relaxed both states at those spins, and followed each along the line through the minima, with closed shells kept unpolarised. Lower electronic states were searched for at both minima's structures, and not at the other points. The points take a looser SCF tolerance than the default, which moved a test's energy by under 0.2 meV. Where the carrier leaves its orbital on the defect, the difference of the two curves is extended as a straight line. Levels have Kumagai and Oba's correction (Phys. Rev. B 89, 195205), and count from that method's own band edges. Cross-sections follow Alkauskas, Yan and Van de Walle (Phys. Rev. B 90, 075202), on each method's anharmonic curves. All take HSE06's electron–phonon coupling with the bands within 26 meV of the edge, uncorrected for the cell's charge, and a point charge's Sommerfeld factor at HSE06's harmonic mean mass. That analysis is by our own code. There is no spin–orbit coupling, dispersion term, vibrational entropy or narrowing of the gap by vibrations.", "lab_check": {"result": "This kind missed most of the marks that were set before it was compared with measurements. Only its levels passed. The figures are HSE06's, mostly for Si, Ge and GaN, and no gate oxide or silicon nitride was checked.", "levels": "Passed in HSE06 and DD-r²SCAN, and missed in the other two. 55 of 57 were found, and missed by 0.13 eV on average (10% of the gap), and by up to 0.67. DD-r²SCAN's missed by 0.13, HISS's by 0.18 and r²SCAN's by 0.28. Differences within a host missed by 0.14 eV, which is 90% of their mean size, though those over 0.2 eV had the right sign in 93% of pairs. The only three in oxides (Ga₂O₃ and ZnO) were all about 0.4 eV too shallow (34 to 71% of their depth). HSE06's gaps of GaN and AlN are 8% too narrow, and the other hybrids' 5 to 16% too wide. Oxides' gaps may be further off.", "relaxation_energies": "Missed. 20 were too large by 0.17 eV on average (53% of the measured mean), as an offset and not a factor, and the other hybrids' were larger still. In GaN about 0.07 eV of that comes from how the measured ones are defined. Changes within a host were good to 28%, and those over 0.1 eV had the right sign in 96% of pairs. Ten phonon energies were 37% too low, largely as they leave out the ions beyond the cell.", "light": "Missed. All 16 energies were too low, by 0.45 eV on average (17%; DD-r²SCAN's missed by 12% and HISS's by 11%) and by up to 1.3 in ZnO, though changes over 0.2 eV within a host all had the right sign. Ten widths in GaN were within 11% on average, but their order was unreliable.", "cross_sections": "Missed badly. 30 of 44 got a value. The 16 that release under three times their relaxation energy were off by a median factor of 10, and by up to 10⁵. The other 14 were off by a median factor of about 6,000, and by up to 10¹⁰ or more, nearly all too low, as were all 7 at attractive centres.", "barriers": "Missed. The cross-sections' own had a value for only 11, which missed by 0.02 eV on average, or as much as their size. Of the 16 classical barriers on the curves, 8 were under 0.1 eV, and the rest were 0.12 to 2.3 eV. So a high barrier or a small cross-section here doesn't show that the real capture is slow."}, "known_error": "A random sample, of 69 levels of 25 defects, was repeated in HSE06 in a cell about twice as large, at one k-point. In gaps over 2 eV the levels moved by 0.3% of the gap on average, the relaxation energies by 1.5% of their mean and the barriers by 5% of theirs. In narrower gaps those were 1.3%, 7% and 27%, the last mostly in a few cases. Cross-sections typically moved under twofold, but at worst by over 10⁵ (in Ge). By the later, fuller set of those repeats, about one in nine distances between the minima, and one in seven Huang–Rhys factors, moved by 10% or more. Searching 26 crossings in all coordinates changed their barriers by about 20% of their mean, and lowered 5 by over 0.1 eV. In a small cell, VASP's HSE06 repeated 172 sums of the two relaxation energies to 0.3% of their mean in the wider gaps, and to 0.5% in the narrower. In one more it ended in another electronic state, and was 55% higher. A barrier that rests on an extended curve is rough. Searching 61 defects again, with three times the random moves, found a lower state at 7 of their 183 stable charges (4%).", "definitions": "Q is the mass-weighted distance along the straight line from the higher charge's minimum (x = 0) to the lower's (x = 1). A charge's relaxation energy is its energy at the other's structure above its own minimum. Its phonon energy is from the cell's curvature along Q about that minimum, and its Huang–Rhys factor counts the phonons in its relaxation. A barrier on the curves is the least classical energy at which the two states meet, with the carrier at its band's edge. Tunnelling or a crossing off the line can make a real activation energy far lower, and a repulsive centre's field adds to it. Marcus's is (released − λ)²/4λ, for the mean relaxation energy λ, where the two are within twofold. A capture is inverted if it releases more than the final charge's relaxation energy. Light's energies are vertical ones, between the level and that band's edge. They're given where they lie in the gap and both charges keep the carrier on the defect, and don't show that it glows. A width is at half height, for a Gaussian. It takes one vibration along the line for all those in the cell, and so is narrower than they would give wherever soft and stiff ones both take part. A cross-section is for direct capture by many phonons alone, into one final structure, and is the coefficient over √(3kT/m), with the density-of-states mass. It leaves out capture through excited or hydrogen-like states, other vibrations, Auger capture and light, so a real one can be far larger. The carrier is taken to be in its band, though many oxides trap holes by themselves. A host's atom between the sites, with an empty site beside it, has sometimes just swung aside by about 1 Å, with its bonds whole. A small v is a vacancy.", "notes_with_values_in_HSE06_unless_they_name_another_method": ["Some of these results are doubtful; see the notes after them."], "band_gap_eV": {"HSE06": 1.09, "DD-r²SCAN": 1.1, "HISS": 1.35, "r²SCAN": 0.77}, "level_above_valence_band_eV": {"HSE06": 0.27, "HISS": 0.36}, "distance_between_the_minima_u½Å": {"HSE06": 1.15, "HISS": 1.43}, "longest_move_of_an_atom_Å": {"HSE06": 0.06, "HISS": 0.09}, "states": [{"charge": -1, "net_spin_μB": 1, "structure_in_HSE06": "One F lies between the sites, with 1 Si at 1.75 Å. One Ga lies on a 4-fold site of Si, with 4 Ge at 2.44 to 2.52 Å and 1 F at 2.54 Å. Those two atoms are 2.54 Å apart.", "relaxation_is_a_rough_one_from_an_extended_curve_in": "HSE06 and HISS", "relaxation_energy_eV": {"HSE06": 0.06, "HISS": 0.12}, "phonon_energy_meV": {"HSE06": 18, "HISS": 22}, "Huang_Rhys_factor": {"HSE06": 3.5, "HISS": 5.4}}, {"charge": -2, "net_spin_μB": 0, "structure_in_HSE06": "One F lies between the sites, with 1 Si at 1.81 Å. One Ga lies on a 4-fold site of Si, with 4 Ge at 2.42 to 2.45 Å and 1 F at 2.60 Å. Those two atoms are 2.60 Å apart.", "relaxation_energy_eV": {"HSE06": 0.08, "HISS": 0.15}, "phonon_energy_meV": {"HSE06": 23, "HISS": 26}, "Huang_Rhys_factor": {"HSE06": 3.6, "HISS": 6.0}}], "electron_capture": {"reaction": "Ga_Si–F_i(-1) + e⁻ → Ga_Si–F_i(-2)", "centre": "repulsive", "energy_released_eV": {"HSE06": 0.83, "HISS": 0.99}, "barrier_rests_on_an_extended_curve_in": "HSE06", "barrier_on_the_curves_eV": {"HSE06": "0.9 to 1.4, by where the extension begins", "HISS": 1.01}, "Marcus's_barrier_eV": {"HSE06": 1.93, "HISS": 1.33}, "emitted_light_eV": {"HSE06": 0.74, "HISS": 0.84}, "its_width_at_0_K_eV": {"HSE06": 0.12, "HISS": 0.15}, "direct_multiphonon_cross_section_at_300_K_cm²": {"HISS": "under 1e-24"}, "in_HSE06": {"coupling_eV_per_u½Å": 0.003, "coupling_taken_at": "Ga_Si–F_i(-1)", "Sommerfeld_factor_at_300_K": 0.045}}, "hole_capture": {"reaction": "Ga_Si–F_i(-2) + h⁺ → Ga_Si–F_i(-1)", "centre": "attractive", "energy_released_eV": {"HSE06": 0.27, "HISS": 0.36}, "barrier_rests_on_an_extended_curve_in": "HSE06 and HISS", "barrier_on_the_curves_eV": {"HSE06": 0.17, "HISS": 0.14}, "Marcus's_barrier_eV": {"HSE06": 0.13, "HISS": 0.09}, "absorbed_light_that_frees_the_carrier_eV": {"HSE06": 0.35, "HISS": 0.51}, "no_cross_section": "No usable electron–phonon coupling was obtained."}, "agreement_between_methods": {"the_level_lies": {"in the gap's lower half": "HSE06 and HISS"}, "the_electron's_capture_is": {"inverted": "HSE06 and HISS"}, "the_hole's_capture_is": {"inverted": "HSE06 and HISS"}, "range_of_λ_among_the_hybrids_as_percent_of_its_mean": 61}, "atoms_in_HSE06": {"orbital_that_takes_the_carrier": "By Löwdin's projections at x = 0.25 and one k-point, which can make like atoms differ, it has 8% on Ge3 (mostly p), 6% on Ge4 (mostly p), 6% on Ga1 (mostly p) and 5% on Ge8 (mostly p), and 30% on the half of the atoms that is furthest from the defect.", "bonds_and_near_distances_that_change_most_Å_from_-1_to_-2": ["Ge8–Si1 2.602 → 2.524", "Ge4–Ga1 2.516 → 2.441", "Si1–F1 1.753 → 1.806", "Ge3–Ga1 2.449 → 2.419", "Ge3–Si4 2.399 → 2.379", "Si1–Ge4 2.417 → 2.400"], "columns": "atom | place at x = 0, in Å from the defect's middle | move to x = 1, in Å | moments at x = 0 and 1, in μB", "nearest_atoms": ["Ga1 | -0.62 -0.78 -0.78 | -0.04 0.00 0.00 | 0.07 0.00", "F1 | 0.62 0.78 0.78 | 0.03 0.02 0.02 | 0.01 0.00", "Si1 | -0.40 1.79 1.79 | -0.04 0.03 0.03 | 0.05 0.00", "Ge1 | 0.79 -2.18 0.65 | -0.01 0.01 -0.01 | 0.01 0.00", "Ge2 | 0.79 0.65 -2.18 | -0.01 -0.01 0.01 | 0.01 0.00", "Ge3 | -2.06 -2.18 -2.18 | 0.04 -0.02 -0.02 | 0.06 0.00", "Ge4 | -2.16 0.62 0.62 | 0.05 -0.02 -0.02 | 0.10 0.00", "Si2 | 2.18 -0.80 2.05 | -0.02 0.01 -0.01 | 0.01 0.00", "Si3 | 2.18 2.05 -0.80 | -0.02 -0.01 0.01 | 0.01 0.00", "Ge5 | 0.80 0.59 3.50 | -0.01 0.00 -0.01 | 0.01 0.00", "Ge6 | 0.80 3.50 0.59 | -0.01 -0.01 0.00 | 0.01 0.00", "Ge7 | 3.54 0.62 0.62 | 0.00 0.00 0.00 | 0.00 0.00", "Si4 | -0.63 -3.54 -3.54 | -0.01 -0.02 -0.02 | 0.02 0.00", "Ge8 | -1.92 3.29 3.29 | 0.04 0.00 0.00 | 0.10 0.00"]}, "curves_in_HSE06": {"columns": "x | Q in u½Å | the cell's energy in eV above its own minimum, of Ga_Si–F_i(-1) | of Ga_Si–F_i(-2). Brackets mark a point that the curve leaves out, as one charge's electrons are changing their state there or before it, and a dash one that wasn't obtained.", "points": ["-5.86 | -6.75 | 2.606 | –", "-4.40 | -5.07 | 1.409 | (2.371)", "-2.99 | -3.44 | 0.613 | (1.299)", "-1.95 | -2.25 | 0.245 | 0.716", "0.00 | 0.00 | 0.000 | 0.084", "0.25 | 0.29 | 0.002 | 0.047", "0.50 | 0.58 | (0.009) | 0.021", "0.75 | 0.86 | (0.021) | 0.005", "1.00 | 1.15 | (0.039) | 0.000", "2.29 | 2.63 | (0.233) | 0.145", "3.60 | 4.15 | (0.690) | 0.614", "4.88 | 5.62 | (1.480) | 1.419", "6.16 | 7.09 | (2.668) | 2.624"]}, "host_crystal": {"primitive_cell_Å": ["2.7734 -2.7734 0.0000", "-2.7734 0.0000 -2.7734", "2.7734 2.7734 0.0000"], "supercell_matrix": [[3, 6, 3], [3, 0, 3], [3, 0, -3]], "nearest_image_Å": 16.6, "means_over_directions_in_HSE06": {"optical_permittivity": 12.37, "static_permittivity": 12.4}, "masses_of_one_band_and_valley_in_HSE06": {"electron": {"density_of_states": 0.33, "harmonic_mean": 0.26}, "hole": {"density_of_states": 0.46, "harmonic_mean": 0.16}}}, "notes_on_the_results": {"notes_with_values_in_HSE06_unless_they_name_another_method": ["Ga_Si–F_i(-1) is never the lowest charge (a negative U), by at least 0.49 eV: 0 and -2 are equal at 0.76 eV from the valence band's edge.", "In the search for starts this pair at -1 and -2 lay above its separated parts at every Fermi level, so there it isn't bound, and would last only while they can't move.", "In HSE06 the carrier's orbital reaches across much of the cell, so its values may depend on the cell's size.", "In DD-r²SCAN and r²SCAN a carrier spread over the cell on relaxing, so there are no values."]}, "run_times": ["HSE06 relaxation and search for lower electronic states in our DFT code, 3 runs (217 atoms): 46 to 98 s each on one H100.", "HSE06 in our DFT code: both charges' relaxations, the points of both curves, and the searches for lower electronic states (217 atoms): 699 s on one H100.", "HSE06 relaxation of the perfect supercell, and band edges in the primitive cell, in our DFT code (216 atoms): 23 s on one H200.", "HSE06 electron–phonon couplings with the band edges in our DFT code (217 atoms): 508 s on one H100.", "DD-r²SCAN in our DFT code: both charges' relaxations, the points of both curves, and the searches for lower electronic states (217 atoms): 954 s on one H100.", "DD-r²SCAN relaxation of the perfect supercell, and band edges in the primitive cell, in our DFT code (216 atoms): 24 s on one H200.", "HISS in our DFT code: both charges' relaxations, the points of both curves, and the searches for lower electronic states (217 atoms): 644 s on one H100.", "HISS relaxation of the perfect supercell, and band edges in the primitive cell, in our DFT code (216 atoms): 33 s on one H100.", "r²SCAN in our DFT code: both charges' relaxations, the points of both curves, and the searches for lower electronic states (217 atoms): 6,006 s on 32 vCPUs (Intel Xeon 6975P-C).", "r²SCAN relaxation of the perfect supercell, and band edges in the primitive cell, in our DFT code (216 atoms): 63 s on 32 vCPUs (AMD EPYC)."]}